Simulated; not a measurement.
{"material": "amorphous La₅₀Ni₄₄P₆", "nominal_atomic_percent": {"La": 50.0, "Ni": 44.0, "P": 6.0}, "how_its_cells_were_made": "The learned potential PET-MAD-S 1.6 cooled 6 melts of about 100 atoms (starting temperature 1900 to 2200 K) at 21 to 24 K/ps, with its pressure corrected to DFT's, to 45% of their starting temperature, and then to 300 K in a few ps. VASP, in r²SCAN at one k-point, without spin, then relaxed each glass's atoms and volume at 0 K. So fast a quench leaves more disorder than a real glass has, and the composition may really crystallise or unmix.", "cell": "Number 6 of 6. One cell's values scatter about the glass's.", "atoms_in_the_cell": {"La": 50, "Ni": 44, "P": 6}, "structure": {"method": "A learned potential's quench, relaxed in r²SCAN by VASP.", "cubic_cell_side_angstrom": 13.277, "positions_angstrom": {"La": [[3.38, 12.6, 2.88], [1.62, 1.58, 4.83], [0.2, 0.89, 11.97], [0.41, 8.19, 12.74], [8.48, 1.9, 1.96], [10.4, 12.22, 0.07], [3.33, 13.0, 7.71], [2.23, 11.46, 10.8], [8.36, 6.19, 0.74], [12.1, 7.92, 6.81], [11.75, 6.11, 10.18], [11.48, 7.21, 2.25], [9.1, 10.72, 9.0], [7.59, 0.32, 10.63], [11.2, 3.51, 3.95], [5.53, 10.34, 6.57], [7.82, 5.29, 4.15], [0.29, 10.46, 2.39], [10.12, 10.06, 3.94], [4.83, 12.83, 12.92], [10.19, 13.21, 5.45], [2.17, 9.04, 7.87], [11.52, 0.63, 8.71], [2.83, 5.68, 1.65], [9.18, 4.75, 7.15], [5.07, 6.88, 12.49], [10.01, 3.02, 11.75], [5.94, 3.41, 13.14], [6.71, 12.76, 4.41], [0.72, 5.95, 4.62], [2.7, 2.13, 1.15], [8.39, 8.26, 6.69], [3.41, 3.74, 7.3], [2.11, 5.6, 10.39], [12.92, 4.26, 0.37], [5.69, 10.01, 10.42], [5.18, 3.1, 4.11], [5.11, 6.88, 8.47], [12.17, 10.94, 10.83], [7.4, 10.93, 1.08], [3.51, 9.72, 0.62], [0.32, 11.57, 5.96], [12.94, 3.79, 7.49], [7.94, 5.49, 10.32], [3.84, 2.0, 10.49], [12.41, 0.6, 2.37], [3.05, 8.6, 4.33], [6.43, 8.36, 3.18], [9.74, 8.58, 11.91], [6.71, 1.8, 7.31]], "Ni": [[7.35, 8.05, 10.25], [3.49, 11.39, 5.29], [6.16, 4.26, 8.39], [0.86, 1.25, 7.33], [10.29, 4.17, 1.25], [10.9, 6.04, 12.76], [6.69, 12.19, 8.21], [4.81, 5.95, 4.05], [11.69, 8.92, 9.19], [11.28, 9.78, 0.73], [1.47, 3.18, 11.75], [11.15, 1.92, 0.63], [8.71, 2.38, 9.08], [13.26, 10.69, 8.44], [3.42, 4.25, 12.47], [6.77, 2.98, 10.36], [13.25, 11.25, 13.2], [8.75, 0.16, 7.93], [0.76, 12.97, 9.16], [5.01, 12.55, 9.89], [12.79, 3.44, 10.39], [7.09, 8.48, 12.74], [2.07, 12.33, 0.32], [10.78, 3.49, 9.11], [0.7, 8.67, 10.12], [1.33, 2.14, 9.48], [13.26, 8.72, 4.37], [8.37, 11.31, 6.52], [4.9, 4.58, 10.41], [5.82, 5.18, 6.23], [1.04, 3.53, 2.91], [1.28, 7.92, 2.17], [12.24, 1.43, 5.81], [9.92, 2.27, 6.9], [5.54, 7.52, 5.79], [11.05, 10.62, 7.22], [4.32, 0.58, 5.45], [3.46, 6.21, 5.99], [9.22, 7.51, 3.81], [9.52, 7.82, 9.01], [4.97, 10.57, 3.09], [9.11, 8.83, 1.52], [10.76, 6.17, 5.08], [2.84, 4.42, 4.31]], "P": [[5.75, 5.55, 2.04], [2.96, 8.49, 10.8], [1.67, 6.18, 7.45], [8.48, 2.45, 4.92], [5.58, 1.19, 1.93], [9.32, 12.58, 2.72]]}}, "density": {"method": "The volume that VASP's r²SCAN gave after the learned potential's quench.", "known_error": "Against 31 measured amorphous metals it was 3% high on average, and its root-mean-square error in a change was 9%.", "g_per_cm3": 6.89}, "resistivity": {"method": "Calculated by the Kubo–Greenwood formula, in r²SCAN without spin, by our plane-wave PAW DFT code, at 500 eV on a shifted 3×3×3 mesh. The formula's delta function is broadened to a half-width of 0.1 eV at 1/e of its height. The conductivity is averaged over the axes. The structure is VASP's relaxed one, with no thermal motion, so the temperature enters only by the Fermi function. Spin–orbit coupling, localisation beyond the cell, and a real sample's impurities, voids and surfaces are left out.", "known_error": "It narrowly missed our bar on 93 measured amorphous metals with under 40% of Mn, Fe and Co. It was about 10% low on average, and the root-mean-square error of the logarithm was 26% (32% among films), against 53% for one constant. By a split made afterwards, the 71 that are based on transition metals give 21% against 28%, with 83% of clearly different pairs in the right order, where our bar is 85%. All ten that measure over 300 µΩ cm came out at 0.4 to 0.7 of that. Only one of the 93 held nitrogen, and none was a boride or phosphide of an early transition metal.", "at_300_k_microohm_cm": 206.0, "at_other_broadenings_microohm_cm": {"0.05 eV": 205.0, "0.2 eV": 206.0, "0.4 eV": 208.0}, "notes_on_the_results": {"cautions": ["The ten checked alloys that were calculated at over 200 µΩ cm came out at 0.5 to 1.4 of their measured values, and mostly too low."]}}, "density_of_states": {"method": "Our sums over the same levels, in r²SCAN without spin, by our plane-wave PAW DFT code, each broadened by exp(−x²/s²) with s = 0.15 eV, and counting both spins.", "known_error": "It wasn't checked against measurements. A measured Sommerfeld coefficient is larger than the bare one, by the electrons' coupling to vibrations and spins.", "at_the_fermi_level_per_ev_and_atom": 0.81}, "run_times": ["r²SCAN ground state and Kubo–Greenwood sums in our DFT code (100 atoms): 642 s on 16 vCPUs (AMD EPYC)."]}